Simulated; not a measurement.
{"formula": "Mg4CdS5", "space_group": "P3m1", "property": "electric field gradients and quadrupole couplings", "method": {"name": "r²SCAN", "program": "dft", "known_error": "In our tests on 74 crystals, 83 quadrupole couplings of various elements lay typically 10% from the measured ones, and within 25% four times in five, though small ones can be far off."}, "notes": ["The gradients are for atoms at rest. Vzz is the tensor's principal value of largest size. A coupling is the size of eQVzz/h, for the isotope's tabulated quadrupole moment Q (Stone, IAEA, INDC(NDS)-0833, 2021). A site's number counts its element's sites in the structure's order.", "The remaining notes are on the crystal's structure and ground state.", "The gap in r²SCAN is typically 20 to 30% too narrow, by our tests."], "structure": {"cell": {"a": 4.055, "c": 32.621}, "sites": [["Mg", "1a", 0, 0, 0], ["Mg", "1a", 0, 0, 0.1967], ["Mg", "1a", 0, 0, 0.3936], ["Mg", "1a", 0, 0, 0.5905], ["Mg", "1a", 0, 0, 0.7954], ["Mg", "1b", "1/3", "2/3", 0.0983], ["Mg", "1b", "1/3", "2/3", 0.2952], ["Mg", "1b", "1/3", "2/3", 0.4921], ["Cd", "1b", "1/3", "2/3", 0.6916], ["Cd", "1b", "1/3", "2/3", 0.8963], ["S", "1a", 0, 0, 0.1215], ["S", "1a", 0, 0, 0.3184], ["S", "1a", 0, 0, 0.5153], ["S", "1a", 0, 0, 0.72], ["S", "1a", 0, 0, 0.9246], ["S", "1b", "1/3", "2/3", 0.023], ["S", "1b", "1/3", "2/3", 0.2199], ["S", "1b", "1/3", "2/3", 0.4168], ["S", "1b", "1/3", "2/3", 0.6134], ["S", "1b", "1/3", "2/3", 0.8181]], "relaxed_in": "r²SCAN", "starting_structure": "a calculated one from the Alexandria database"}, "values": {"sites": {"Mg1": {"Vzz_1e21_V_per_m2": 0.21, "asymmetry": 0.0, "Vzz_axis": "along c (towards a neighbouring S)", "isotope": "25Mg", "quadrupole_coupling_size_MHz": 0.996, "highest_NQR_line_MHz": 0.299}, "Mg2": {"Vzz_1e21_V_per_m2": 0.085, "asymmetry": 0.0, "Vzz_axis": "along c (towards a neighbouring S)", "isotope": "25Mg", "quadrupole_coupling_size_MHz": 0.41, "highest_NQR_line_MHz": 0.123}, "Mg3": {"Vzz_1e21_V_per_m2": 0.085, "asymmetry": 0.0, "Vzz_axis": "along c (towards a neighbouring S)", "isotope": "25Mg", "quadrupole_coupling_size_MHz": 0.409, "highest_NQR_line_MHz": 0.123}, "Mg4": {"Vzz_1e21_V_per_m2": 0.137, "asymmetry": 0.0, "Vzz_axis": "along c (towards a neighbouring S)", "isotope": "25Mg", "quadrupole_coupling_size_MHz": 0.659, "highest_NQR_line_MHz": 0.198}, "Mg5": {"Vzz_1e21_V_per_m2": 0.26, "asymmetry": 0.0, "Vzz_axis": "along c (towards a neighbouring S)", "isotope": "25Mg", "quadrupole_coupling_size_MHz": 1.25, "highest_NQR_line_MHz": 0.374}, "Mg6": {"Vzz_1e21_V_per_m2": 0.074, "asymmetry": 0.0, "Vzz_axis": "along c (towards a neighbouring S)", "isotope": "25Mg", "quadrupole_coupling_size_MHz": 0.355, "highest_NQR_line_MHz": 0.107}, "Mg7": {"Vzz_1e21_V_per_m2": 0.085, "asymmetry": 0.0, "Vzz_axis": "along c (towards a neighbouring S)", "isotope": "25Mg", "quadrupole_coupling_size_MHz": 0.41, "highest_NQR_line_MHz": 0.123}, "Mg8": {"Vzz_1e21_V_per_m2": 0.083, "asymmetry": 0.0, "Vzz_axis": "along c (towards a neighbouring S)", "isotope": "25Mg", "quadrupole_coupling_size_MHz": 0.398, "highest_NQR_line_MHz": 0.12}, "Cd1": {"Vzz_1e21_V_per_m2": 0.6, "asymmetry": 0.0}, "Cd2": {"Vzz_1e21_V_per_m2": 0.54, "asymmetry": 0.0}, "S1": {"Vzz_1e21_V_per_m2": -0.36, "asymmetry": 0.0, "isotope": "33S", "quadrupole_coupling_size_MHz": 0.61, "highest_NQR_line_MHz": 0.305}, "S2": {"Vzz_1e21_V_per_m2": -0.37, "asymmetry": 0.0, "isotope": "33S", "quadrupole_coupling_size_MHz": 0.619, "highest_NQR_line_MHz": 0.31}, "S3": {"Vzz_1e21_V_per_m2": -0.37, "asymmetry": 0.0, "isotope": "33S", "quadrupole_coupling_size_MHz": 0.615, "highest_NQR_line_MHz": 0.307}, "S4": {"Vzz_1e21_V_per_m2": -1.92, "asymmetry": 0.0, "isotope": "33S", "quadrupole_coupling_size_MHz": 3.22, "highest_NQR_line_MHz": 1.61}, "S5": {"Vzz_1e21_V_per_m2": -1.92, "asymmetry": 0.0, "isotope": "33S", "quadrupole_coupling_size_MHz": 3.21, "highest_NQR_line_MHz": 1.61}, "S6": {"Vzz_1e21_V_per_m2": -0.48, "asymmetry": 0.0, "isotope": "33S", "quadrupole_coupling_size_MHz": 0.806, "highest_NQR_line_MHz": 0.403}, "S7": {"Vzz_1e21_V_per_m2": -0.37, "asymmetry": 0.0, "isotope": "33S", "quadrupole_coupling_size_MHz": 0.619, "highest_NQR_line_MHz": 0.31}, "S8": {"Vzz_1e21_V_per_m2": -0.37, "asymmetry": 0.0, "isotope": "33S", "quadrupole_coupling_size_MHz": 0.617, "highest_NQR_line_MHz": 0.308}, "S9": {"Vzz_1e21_V_per_m2": 3.17, "asymmetry": 0.0, "isotope": "33S", "quadrupole_coupling_size_MHz": 5.33, "highest_NQR_line_MHz": 2.66}, "S10": {"Vzz_1e21_V_per_m2": 3.07, "asymmetry": 0.0, "isotope": "33S", "quadrupole_coupling_size_MHz": 5.15, "highest_NQR_line_MHz": 2.58}}}, "ground_state": {"method": "r²SCAN", "program": "dft", "energy_above_hull_meV_per_atom": 21, "magnetic_order": "none"}, "run_times": {"this_property": ["r²SCAN single point with electric field gradients (20 atoms, 144 k-points): 10 s on 16 vCPUs (AMD EPYC)."]}}